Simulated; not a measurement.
{"formula": "SrP2O6", "space_group": "P2_1/c", "property": "lattice thermal conductivity", "of": {"temperature_K": 300}, "method": {"name": "the phonons' Boltzmann equation with three-phonon, four-phonon and isotope scattering, and wave-like tunnelling between branches, on forces from r²SCAN", "program": "The DFT code, phono3py 4.13 and FourPhonon 1.3, with our own scripts for the force constants", "known_error": "In our test of r²SCAN near 300 K on 44 crystals that are bonded in three dimensions, it lay typically 13% above single crystals' measured values and 50% above polycrystals', and one in ten was off by a factor of 2."}, "notes": ["The crystal is taken as perfectly ordered, and any mixing of its elements on one kind of site, as in a solid solution, would usually lower the conductivity, and greatly if their masses differ widely.", "The conductivity is a mean over directions, for the perfect lattice as it is at 0 K, whether or not that survives to this temperature.", "The force constants were fitted to the forces in 70 randomly displaced supercells, with Born charges found by perturbation theory with r²SCAN.", "The strongest bonds set the cubic forces' share, which says little of a loosely held atom.", "The carriers' medians are weighted by the heat that each mode carries, and that of the free path needn't be the product of the other two. These medians follow whichever modes still carry the heat, so more scattering can raise them.", "The carriers' speed along a direction is only its part that way, and the figures that name no direction are of the mean.", "Branches are counted from the lowest at each wavevector.", "The phonons' mesh has 135 wavevectors, and a listed mode's share of the heat is that of all its equivalent wavevectors together. The modes nearest Γ also stand for the longer waves that the mesh misses, so their shares, and those of the lowest frequencies, depend on the mesh. The four-phonon rates are sampled at random, so the lifetime and share of a mode that is scattered mostly that way can be far off.", "Tunnelling between branches is in the conductivity, and is left out of the shares of the heat and of the medians.", "An element's sites are numbered in the order in which the structure lists them.", "Wavevectors q are in the reciprocal axes of the conventional cell.", "The remaining notes are on the crystal's structure and ground state.", "The gap in r²SCAN is typically 20 to 30% too narrow, by our tests."], "caution": "The crystal's structure or ground state is in some doubt; see the notes after the results.", "values": {"conductivity_W_per_m_K": 1.8, "conductivity_by_axis_W_per_m_K": {"a": 2.7, "b": 1.2, "c": 1.5}, "isotopically_pure_conductivity_W_per_m_K": 1.8, "conductivity_in_100_nm_grains_W_per_m_K": 1.6, "conductivity_by_axis_within_one_100_nm_grain_W_per_m_K": {"a": 2.4, "b": 1.1, "c": 1.2}, "frequency_below_which_heat_is_carried_in_100_nm_grains_cm-1": {"50%": 77, "90%": 559}, "percent_of_heat_by_the_lowest_three_branches_in_100_nm_grains": 41, "lattice_thermal_diffusivity_mm2_per_s": 0.95, "isochoric_heat_capacity_MJ_per_m3_K": 1.89, "heat_carriers": {"median_free_path_nm": 6.3, "median_speed_km_per_s": 2.2, "median_lifetime_ps": 3.0, "percent_of_heat_capacity_that_carries_half_the_heat": 1.6}, "heat_carriers_along_the_best_direction": {"median_speed_km_per_s": 1.7, "median_lifetime_ps": 1.7, "percent_of_heat_capacity_that_carries_half_the_heat": 4.3}, "heat_carriers_along_the_worst_direction": {"median_speed_km_per_s": 2.0, "median_lifetime_ps": 6.2, "percent_of_heat_capacity_that_carries_half_the_heat": 0.23}, "frequency_below_which_heat_is_carried_cm-1": {"50%": 60, "90%": 521}, "percent_of_heat_by_frequency_cm-1": {"0 to 100": 64, "100 to 200": 11, "200 to 300": 2, "300 to 400": 5, "400 to 500": 6, "500 to 600": 6, "600 to 700": 0, "700 to 800": 2, "over 800": 3}, "percent_of_heat_by_branch": {"1": 16, "2": 22, "3": 12, "4": 4, "5": 2, "6": 1, "7 to 108": 43}, "modes_that_carry_the_most_heat": [{"branch": 3, "at": "q = (0, 0, 1/5)", "equivalent_wavevectors": 2, "frequency_cm-1": 33, "speed_km_per_s": 4.9, "lifetime_ps": 23, "percent_of_heat": 5.5}, {"branch": 2, "at": "q = (1/9, 0, 0)", "equivalent_wavevectors": 2, "frequency_cm-1": 24, "speed_km_per_s": 3.0, "lifetime_ps": 26, "percent_of_heat": 3.3}, {"branch": 3, "at": "q = (1/9, 0, 0)", "equivalent_wavevectors": 2, "frequency_cm-1": 48, "speed_km_per_s": 5.2, "lifetime_ps": 7.9, "percent_of_heat": 3.1}, {"branch": 1, "at": "q = (0, 1/3, 0)", "equivalent_wavevectors": 2, "frequency_cm-1": 26, "speed_km_per_s": 2.2, "lifetime_ps": 24, "percent_of_heat": 2.4}, {"branch": 2, "at": "q = (0, 1/3, 1/5)", "equivalent_wavevectors": 4, "frequency_cm-1": 31, "speed_km_per_s": 2.7, "lifetime_ps": 11, "percent_of_heat": 2.3}, {"branch": 2, "at": "q = (0, 0, 1/5)", "equivalent_wavevectors": 2, "frequency_cm-1": 22, "speed_km_per_s": 3.3, "lifetime_ps": 19, "percent_of_heat": 2.0}, {"branch": 2, "at": "q = (0, 1/3, 0)", "equivalent_wavevectors": 2, "frequency_cm-1": 34, "speed_km_per_s": 3.1, "lifetime_ps": 9.8, "percent_of_heat": 1.8}, {"branch": 1, "at": "q = (0, 1/3, 1/5)", "equivalent_wavevectors": 4, "frequency_cm-1": 29, "speed_km_per_s": 2.3, "lifetime_ps": 11, "percent_of_heat": 1.7}], "heat_capacity_weighted_anharmonic_linewidth_percent_of_frequency": 2.7, "cubic_forces_at_classical_thermal_displacements_percent_of_harmonic": 13, "four_phonon_percent_of_heat_carrying_phonons_scattering": 16, "tunnelling_percent_of_conductivity": 16}, "structure": {"cell": {"a": 4.505, "b": 10.923, "c": 10.41, "beta": 91.67}, "sites": [["Sr", "4e", 0.0294, 0.1926, 0.0138], ["P", "4e", 0.0698, 0.5125, 0.7834], ["P", "4e", 0.4358, 0.6519, 0.2071], ["O", "4e", 0.0175, 0.121, 0.6431], ["O", "4e", 0.0411, 0.5141, 0.6398], ["O", "4e", 0.1012, 0.6109, 0.1693], ["O", "4e", 0.395, 0.0279, 0.3306], ["O", "4e", 0.4695, 0.6732, 0.348], ["O", "4e", 0.4985, 0.2485, 0.8858]], "relaxed_in": "r²SCAN", "starting_structure": "a calculated one from the Materials Project"}, "ground_state": {"method": "r²SCAN", "program": "dft", "energy_above_hull_meV_per_atom": 7, "magnetic_order": "none"}, "notes_on_the_results": {"notes": ["The conductivity would be 19% higher without four-phonon scattering, and unchanged in the relaxation-time approximation.", "Our own correction for the longest sound waves, which phono3py's mesh samples poorly, gives 11% of the conductivity.", "The grains' walls are taken to scatter every phonon. The conductivity in grains includes 0.29 W/(m K) of tunnelling, which was calculated again with the walls' scattering added to the modes' widths. The values by axis within one grain include tunnelling.", "Tunnelling isn't calculated again for the mean values without four-phonon scattering and with one isotope of each element, but is held at 0.29 W/(m K).", "By the fitted force constants, the lowest optical mode at Γ is 48 cm⁻¹, moving the atoms mostly along a, with 47% of its kinetic energy on Sr, 32% on O and 22% on P (11% on P2 and 11% on P1); and the lowest mode of the waves that double the cell, at q = (0, 1/2, 0), is 36 cm⁻¹, moving the atoms mostly along a, with 43% of its kinetic energy on Sr, 34% on O and 23% on P (12% on P2 and 11% on P1). Under 40 cm⁻¹ the fit can be off by tens of cm⁻¹, and can hide a weak instability. A mode can be low because its atoms are heavy, so these shares needn't show which atom is held most loosely.", "A separate calculation of its harmonic spectrum, by frozen waves, found no imaginary mode at its own wavevectors.", "The remaining notes are on the crystal's structure and ground state.", "The crystal lies 7 meV per atom above another structure of this formula, a measured one (COD 8104077) in space group P2_1/c too but with its atoms arranged differently."]}, "run_times": {"this_property": ["Drawing of randomly displaced supercells: 3 s on 4 vCPUs (AMD EPYC).", "r²SCAN single point, 74 runs: from 9 s (108 atoms, 2 k-points) to 65 s (144 atoms, 4 k-points) on 16 vCPUs, summing to 24 min.", "r²SCAN DFPT permittivity and Born charges with their ground state (36 atoms, 20 k-points, further k-points of its own for the field's response): 30 s on 16 vCPUs (AMD EPYC).", "phono3py and FourPhonon, phonon Boltzmann transport with three-phonon scattering and randomly sampled four-phonon processes, after a fit of force constants to given forces (36 atoms, 135 three-phonon q-points): 13 min on 16 vCPUs (AMD EPYC).", "Together these used 10 vCPU-hours."]}}